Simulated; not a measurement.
{"formula": "Ga2SiSe", "space_group": "I-42d", "property": "point defect", "of": {"defect": "Se on Si's site"}, "method": {"name": "r²SCAN supercell at one k-point, searched from several starting structures in PBEsol, corrected for its size, and set against HSE06's band edges", "program": "VASP 6.6.1, with our DFT code for the band edges and the permittivity, and pydefect 0.10.1 for the correction"}, "notes": ["Charges from +2 to 0 were calculated, in a supercell of 48 atoms whose images lie 10.7 Å apart. There, at one mean-value k-point, away from Γ, VASP relaxed nine defect structures with PBEsol, and then, with r²SCAN, the best at each charge that the defect held. A relaxation stops, often at its first step in the second functional, once it is predicted to gain under 4 meV more in the first or 8 meV in the second, and that gain is counted. One that runs out of steps may have up to 50 meV left. The size correction (after Kumagai and Oba) uses a static permittivity of 14.1 to 14.6 by axis.", "Only the nearest neighbours are listed, so longer bonds may be left out.", "The remaining notes are on the crystal's structure and ground state.", "The gap in r²SCAN is typically 20 to 30% too narrow, by our tests."], "caution": "Some of these results are doubtful; see the notes after them.", "structure": {"cell": {"a": 5.679, "c": 11.481}, "sites": [["Ga", "8d", 0.2233, 0.25, 0.125], ["Si", "4a", 0, 0, 0], ["Se", "4b", 0, 0, 0.5]], "relaxed_in": "r²SCAN", "starting_structure": "a calculated one from the Alexandria database"}, "values": {"host_band_gap_eV": 1.75, "stable_charges": [2, 0], "further_charges_may_be_stable": true, "transition_levels": [{"charges": "+2/0", "above_valence_band_eV": 1.46, "below_conduction_band_eV": 0.3}], "formation_energy_with_fermi_level_at_valence_band_top_eV": {"+2": -0.67, "0": 2.24}, "formation_energy_with_fermi_level_in_mid_gap_eV": 1.08, "growth_for_these_energies": {"favours_the_defect": "most", "chemical_potentials_from_elements_at_0_K_eV": {"Se": -1.39, "Si": 0.0}, "in_equilibrium_with": ["the phases into which the crystal would decompose, in its place", "elemental Ga", "elemental Si", "solid GaSe from the Materials Project"]}}, "ground_state": {"method": "r²SCAN", "program": "our DFT code", "energy_above_hull_meV_per_atom": 37, "magnetic_order": "none"}, "notes_on_the_results": {"notes": ["Aligned by the mean electrostatic potential, HSE06's valence-band top lies 0.19 eV below r²SCAN's, and its conduction-band bottom 0.19 eV above r²SCAN's, whose gap is 1.38 eV with the supercell's settings. Unless it is said below, a deep level stays put while those edges move, so its depth changes by that edge's shift.", "The level (+2/0) takes more than one electron at once (negative U), and there the charge +1 lies 0.23 eV higher by a hydrogen-like estimate.", "At a charge of +2, it has 4 Ga at 2.57 Å, where Si had 4 Ga at 2.38 Å. At a charge of 0, it has 4 Ga at 2.44 to 2.86 Å, where Si had 4 Ga at 2.38 Å, and lies 0.6 Å off the site.", "These energies put the crystal 37 meV per atom above its competing phases of other formulas, so it is taken as level with them, which narrows the chemical potentials' range or fixes them.", "No run was made at a negative charge, since the search stops where PBEsol shows no level of the defect's own for more electrons, so such a state isn't ruled out.", "With the Fermi level less than 0.34 eV above the valence-band top its energy is below zero, so it would form until it had pushed the Fermi level back."], "on_the_method": {"known_error": "This sort of defect wasn't checked systematically, but donors' levels deeper than 0.1 eV were 0.4 eV from measured ones on average, and anion vacancies' 0.6 eV; formation energies were 0.5 eV off for Schottky and Frenkel pairs, nearly all in halides, and a like calculation of neutral oxygen vacancies was 0.8 eV off."}}, "run_times": {"this_property": ["Our DFT code, r²SCAN single point (8 atoms, 75 k-points): 6 s on 4 vCPUs (AMD EPYC).", "Our DFT code, HSE06 single point with band energies (8 atoms, 75 k-points, bands at 2 k-points): 37 s on 16 vCPUs (AMD EPYC).", "Our DFT code, r²SCAN single point with band energies (8 atoms, 5×5×5 k-mesh, bands at 4 k-points): 9 s on 4 vCPUs (AMD EPYC).", "Our DFT code, r²SCAN DFPT Γ-point phonons, permittivity and Born charges with their ground state (8 atoms, 147 k-points, further k-points of its own for the field's response): 42 s on 16 vCPUs (AMD EPYC).", "pydefect, finite-size charge corrections, 6 runs: 2 to 3 s each on 4 vCPUs, summing to 13 s.", "Its runs, timed or not, include those on the perfect crystal, and any on an element, but not those behind its hull of competing phases."]}}